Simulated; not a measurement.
{"formula": "LaPdAgSi2", "space_group": "I-4m2", "property": "relaxed structure and formation energy", "method": {"name": "r²SCAN", "program": "dft", "known_error": "On alloys and other crystals with few anions or none in our tests, it missed measured formation enthalpies by 0.05 eV per atom and volumes by 1.5% on average. Its competing phases and elements may have used any of our builds. Put on one zero, their energies agreed within 0.13 meV per atom in nine of ten, but about one magnetic run in fifty ended in another state."}, "notes": ["A learned potential took the relaxation's first steps, and DFT finished it. No distortion of lower symmetry was looked for, except any that an order of spins or orbitals brings, so the crystal may be unstable against one.", "The hull is built from a list of measured and predicted phases of these elements, in the same method. Most of those were relaxed by a learned potential and then loosely by DFT, which in a few left the potential's cell as it was.", "In our tests the cohesive energies of 22 transition metals missed by 0.4 eV per atom on average, and a compound carries its elements' errors in proportion.", "The states at the Fermi level are averaged over about 0.1 eV.", "The formation energy is relative to double hcp La, fcc Pd (ferromagnetic in r²SCAN, unlike the real metal; the moments lower that metal by about 10 meV per Pd atom), fcc Ag and diamond Si.", "Our list of phases has no other structure of this formula, so none was compared."], "values": {"formation_energy_eV_per_atom": -0.714, "energy_above_hull_meV_per_atom": 18, "cohesive_energy_eV_per_atom": 4.76, "band_gap_eV": 0.0, "states_at_fermi_level_per_eV_per_atom": 0.36, "unenhanced_sommerfeld_coefficient_mJ_per_K2_per_mol_of_atoms": 0.86, "density_g_per_cm3": 7.17, "volume_Å3_per_atom": 18.96, "magnetic_order": "none", "dimensions_of_bonding": 3, "is_polar": false, "nearest_neighbours_Å": {"Si–Si": 2.37, "Ag–Si": 2.55, "Pd–Si": 2.55, "La–Si": 3.26}, "neighbours": {"La": "8 Si at 3.26 Å, 4 Pd at 3.35 Å and 4 Ag at 3.35 Å", "Pd": "4 Si at 2.55 Å, 4 Ag at 3.04 Å and 4 La at 3.35 Å", "Ag": "4 Si at 2.55 Å, 4 Pd at 3.04 Å and 4 La at 3.35 Å", "Si": "1 Si at 2.37 Å, 2 Pd at 2.55 Å, 2 Ag at 2.55 Å and 4 La at 3.26 Å"}, "lowest_mixture_of_other_formulas": [{"formula": "La2Pd3Si5", "space_group": "Ibam", "share_of_atoms": 0.5, "formation_energy_eV_per_atom": -0.872, "structure_is_by_analogy": true}, {"formula": "La2PdSi3", "space_group": "P6/mmm", "share_of_atoms": 0.3, "formation_energy_eV_per_atom": -0.984, "structure_is_by_analogy": true}, {"formula": "Ag", "share_of_atoms": 0.2}], "energy_above_that_mixture_meV_per_atom": 18}, "structure": {"cell": {"a": 4.301, "c": 10.253}, "sites": [["La", "2a", 0, 0, 0], ["Pd", "2c", 0, 0.5, 0.25], ["Ag", "2d", 0, 0.5, 0.75], ["Si", "4e", 0, 0, 0.3845]], "relaxed_in": "r²SCAN", "before_relaxation": {"source": "a calculated one from the Open Quantum Materials Database", "space_group": "I-4m2", "cell": {"a": 4.273, "c": 10.358}, "sites": [["La", "2a", 0, 0, 0], ["Pd", "2c", 0, 0.5, 0.25], ["Ag", "2d", 0, 0.5, 0.75], ["Si", "4e", 0, 0, 0.3865]]}}, "notes_on_the_results": {"notes": ["No lower state came from starting with parallel or opposed spins."]}, "run_times": {"relaxation_and_ground_state": ["The learned potential PET-MAD, first guess at the structure, which DFT may not use (5 atoms): 11 s on 4 vCPUs (AMD EPYC).", "r²SCAN single point, 11 runs: from 5 s (5 atoms, 128 k-points, spin-polarised) to 33 s (10 atoms, 216 k-points, spin-polarised, light settings) on 4 vCPUs (AMD EPYC), summing to 2.1 min.", "r²SCAN single point (10 atoms, 256 k-points, spin-polarised, light settings): 19 s on 16 vCPUs (AMD EPYC).", "r²SCAN relaxation (5 atoms, 400 k-points, 5 steps): 18 s on 4 vCPUs (AMD EPYC).", "r²SCAN single point with band energies (5 atoms, 512 k-points, bands at 199 k-points): 19 s on 4 vCPUs (AMD EPYC).", "Together these used 17 vCPU-minutes."]}}